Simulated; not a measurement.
{"formula": "CrB2O4", "space_group": "C2/c", "property": "dielectric response", "method": {"name": "r²SCAN+U (U = 1 eV on Cr) finite displacements for the vibrations and the Born charges, by forces and Berry phases, and HSE06 perturbation theory for the electronic permittivity, at 0 K, in its magnetic order", "program": "dft", "known_error": "In our tests of this method on magnetic insulators in which HSE06 gave a value, most of them with a U, the electronic permittivity was typically 5% from the measured one (12 crystals, whose mean errors reached 10%), and the static one typically 7% (15, many measured at room temperature, whose mean errors reached 21%)."}, "notes": ["Perturbation theory here doesn't take r²SCAN with spin, so the electronic permittivity is HSE06's, on the same structure.", "The indices and the reflectance, at normal incidence, hold well below the gap and above the vibrations, and the polarisability is by Clausius and Mossotti's relation. A single permittivity is a mean over directions, and the single index and the reflectance follow from the mean electronic permittivity. The principal indices are listed lowest first, and the birefringence is their spread.", "Tensors have x along a and y in the plane of a and b, and a Born tensor is that of the atom at its site's listed position, with a row for each direction of the field. An element's sites are numbered in the structure's order.", "The listed frequencies are harmonic, at Γ and transverse, with each degenerate set given once. Stability away from Γ wasn't calculated.", "The remaining notes are on the crystal's structure and ground state.", "In our tests on oxides, the gap in r²SCAN with a U missed measured ones by 0.5 eV on average, and was about as often too wide as too narrow.", "r²SCAN+U can choose the wrong magnetic order, or give one to a crystal that really has none."], "caution": "The crystal's structure or ground state is in some doubt; see the notes after the results.", "structure": {"cell": {"a": 9.402, "b": 5.83, "c": 4.415, "beta": 105.65}, "sites": [["Cr", "4e", 0, 0.1679, 0.25], ["B", "8f", 0.1914, 0.3931, 0.8858], ["O", "8f", 0.1447, 0.1614, 0.9822], ["O", "8f", 0.1461, 0.4194, 0.5503]], "relaxed_in": "r²SCAN+U (U = 1 eV on Cr)", "starting_structure": "a calculated one from the Open Quantum Materials Database"}, "values": {"static_permittivity": 8.08, "electronic_permittivity": 3.33, "ionic_permittivity": 4.75, "refractive_index": 1.83, "principal_refractive_indices": [1.802, 1.825, 1.85], "birefringence": 0.048, "reflectance_below_the_gap": 0.085, "electronic_polarisability_Å3_per_formula_unit": 6.08, "static_permittivity_tensor": [[8.74, 0, 0.6], [0, 8.7, 0], [0.6, 0, 6.8]], "electronic_permittivity_tensor": [[3.37, 0, -0.08], [0, 3.33, 0], [-0.08, 0, 3.3]], "born_charges_e": [{"site": "Cr", "mean": 2.33, "tensor": [[2.72, 0, -0.21], [0, 2.2, 0], [-0.14, 0, 2.07]]}, {"site": "B", "mean": 2.5, "tensor": [[2.34, -0.2, -0.02], [-0.28, 2.59, -0.14], [-0.11, -0.11, 2.57]]}, {"site": "O1", "mean": -1.86, "tensor": [[-2.39, -0.3, 0.05], [-0.22, -1.84, 0.2], [0.07, 0.12, -1.34]]}, {"site": "O2", "mean": -1.81, "tensor": [[-1.31, -0.35, 0.07], [-0.4, -1.85, 0.35], [0.11, 0.33, -2.27]]}], "infrared_active_frequencies_cm-1": [211, 229, 262, 336, 348, 418, 476, 524, 635, 689, 726, 769, 925, 927, 930, 1004, 1030, 1110], "permittivity_that_each_adds": [0.92, 0.97, 0.41, 0.06, 0.09, 0.02, 0.3, 0.0, 0.01, 0.04, 0.18, 0.46, 0.18, 0.07, 0.34, 0.17, 0.49, 0.05], "other_optical_frequencies_cm-1": [174, 183, 240, 273, 329, 399, 428, 445, 531, 586, 589, 621, 639, 703, 800, 841, 857, 999, 1087, 1103, 1141], "highest_polar_longitudinal_frequency_cm-1": 1256}, "ground_state": {"method": "r²SCAN+U", "program": "dft", "energy_above_hull_meV_per_atom": 70, "magnetic_order": "antiferromagnetic"}, "notes_on_the_results": {"notes": ["Of the 4.75 that the ions add to the mean permittivity, 0.97 comes from the vibration at 229 cm⁻¹ (kinetic energy 61% Cr and 31% O), 0.92 from that at 211 cm⁻¹ (57% Cr and 35% O) and 0.49 from that at 1030 cm⁻¹ (59% B and 41% O). The polar vibrations' mean frequency, weighted by what each adds and taken over inverse squares, is 307 cm⁻¹.", "The lowest optical vibration's kinetic energy is 98% Cr, and the highest one's 58% B and 42% O.", "The structure's symmetry forbids piezoelectricity.", "For comparison, the crystal was relaxed again and calculated wholly in PBEsol, with a U of 2.8 eV on Cr. Its volume there is the same. Its gap on the k-mesh is then 1.66 eV. That gives a mean electronic permittivity of 3.74 and a static one of 8.46, with the lowest vibration at 172 cm⁻¹. That relaxation, and any run in PBEsol with phonons or Berry phases, count in this record's times, but not in its values.", "The remaining notes are on the crystal's structure and ground state.", "The lowest calculated mixture of competing phases rests on the fitted energy of Cr, with which that metal's compounds are usually off by 0.1 eV for each of its atoms, and seldom by over 0.3. Alloys and other metal-rich compounds of Cr are left out in r²SCAN+U, and one of them might lower the mixture."]}, "run_times": {"this_property": ["r²SCAN+U finite-difference Γ-point phonons with their ground state (14 atoms, 126 k-points, spin-polarised): 5.3 min on 16 vCPUs (Intel Xeon).", "r²SCAN+U single point with Berry-phase polarisation, 22 runs (14 atoms, 252 k-points, spin-polarised): 13 to 38 s each on 16 vCPUs (Intel Xeon), summing to 9.5 min.", "HSE06 single point (14 atoms, 36 k-points, spin-polarised): 60 s on 16 vCPUs (Intel Xeon).", "HSE06 DFPT permittivity and Born charges with their ground state (14 atoms, 36 k-points, further k-points of its own for the field's response, spin-polarised): 4.5 min on 16 vCPUs (Intel Xeon).", "PBEsol+U single point, 4 runs (14 atoms, spin-polarised): from 8 s (48 k-points, light settings) to 14 s (75 k-points) on 4 vCPUs, summing to 42 s.", "PBEsol+U single point (14 atoms, 324 k-points, spin-polarised): 14 s on 16 vCPUs (AMD EPYC).", "PBEsol+U search for the lowest filling of the orbitals, 2 runs (14 atoms, 30 k-points, spin-polarised, light settings): 6 s each on 4 vCPUs (Intel Xeon).", "PBEsol+U relaxation (14 atoms, 75 k-points, spin-polarised, 6 steps): 9 s on 16 vCPUs (Intel Xeon).", "PBEsol+U single point with band energies, 2 runs (14 atoms, 324 k-points, spin-polarised): 14 s (bands at 31 k-points) and 16 s (bands at 140 k-points) on 16 vCPUs (AMD EPYC).", "PBEsol+U DFPT Γ-point phonons, permittivity and Born charges with their ground state (14 atoms, 126 k-points, further k-points of its own for the field's response, spin-polarised): 2.5 min on 16 vCPUs (Intel Xeon).", "Together these used 6.4 vCPU-hours."]}}